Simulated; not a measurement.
{"material": "amorphous Hf₇₀Mg₂₄Lu₆ oxide", "family": "amorphous high-κ oxides", "design": {"base": "Hf", "second": "Lu", "second_percent": 6, "third": "Mg", "third_percent": 24, "fourth": null, "fourth_percent": 0, "nitrogen": 0}, "nominal_atomic_percent": {"Hf": 25.64, "Lu": 2.2, "Mg": 8.79, "O": 63.37}, "method": "One cell of this glass, which learned potentials quenched from the melt and DFT then relaxed. One cell's values scatter about the glass's. Springs kept the hot anions from pairing. So fast a quench leaves more disorder than a real glass has, and the composition may really crystallise or unmix. VASP then calculated the cells in r²SCAN+rVV10 at one k-point, without spin. A cell counts as relaxed if no force is over 0.15 eV/Å. A learned potential proposes how the ions follow a strain or a field, and directions in which it slides are pinned. That can leave one cell's modulus a fifth too high. The moduli are Voigt's averages, an upper bound. Neighbours are counted within 1.32 times the cation's usual distance to its three nearest anions, and their means are over the cations. The mean bond length averages each kind of bond's median. The formation energy is from the elements' crystals and molecules, whose runs had their own cutoff and k-meshes, with no correction. The electrons' responses are plain r²SCAN's. The spectrum is of independent electrons on a finer mesh, with the empty bands raised by HSE06's shift. Tauc's line is fitted where α is 30,000 to 200,000 per cm, and no gap is given where it ends well below the cells' lowest transitions. The index is at 633 nm, from ε∞ in a finite field, with that spectrum's dispersion.", "check_against_measurements": {"summary": "Against measurements on dense films and bulk glasses of oxides and oxynitrides, this method's mean error, and its root-mean-square error in a change, were: density 1% low and 5% (45 cases); Young's modulus 18% low and 21% (29 cases); index 1% high and 3% (34 cases); dielectric constant κ 3% low and 37% (76 cases); Tauc gap 13% low and 23% (31 cases, and 1 with no value). Over amorphous materials of all sorts, they were 1% high and 2% for 50 bond lengths, and 1% high and 13% for 53 coordination numbers. No formation energy or thermal conductivity was compared.", "properties": {"density": {"bar": "met", "least_change_taken_as_resolved": "12%"}, "Young's modulus": {"bar": "missed, with an error in a change of 21% (23% among films), against a bar of 11% and 64% for predicting no change", "least_change_taken_as_resolved": "26%"}, "refractive index": {"bar": "missed, with an error in a change of 4.1% among films, against a bar of 3.5% and 19% for predicting no change", "least_change_taken_as_resolved": "7%"}, "dielectric constant κ": {"bar": "missed, with an error in a change of 37% (45% among films), against a bar of 15% and 90% for predicting no change", "least_change_taken_as_resolved": "57%"}, "Tauc gap": {"bar": "missed, with an error in a change of 23%, against a bar of 9% and 39% for predicting no change", "least_change_taken_as_resolved": "26%"}, "mean bond length": {"bar": "missed, with an error in a change of 2.7% among films, against a bar of 2% and 22% for predicting no change", "least_change_taken_as_resolved": "4%"}, "mean coordination number": {"bar": "missed, with an error in a change of 13% (15% among films), against a bar of 10% and 69% for predicting no change", "least_change_taken_as_resolved": "17%"}}}, "atoms_in_the_cell": {"Hf": 26, "Lu": 2, "Mg": 9, "O": 64}, "density_g_per_cm3": 8.785, "youngs_modulus_gpa": 149.065, "mean_coordination": 6.27, "mean_bond_length_angstrom": 2.119, "formation_energy_ev_per_atom": -3.598, "bulk_modulus_gpa": 149.016, "shear_modulus_gpa": 55.902, "failures": [], "structure_from_the_learned_potential": {"cubic_cell_side_angstrom": 10.595, "positions_angstrom": {"Hf": [[2.27, 4.569, 10.208], [8.761, 9.396, 7.129], [10.101, 2.726, 2.066], [4.075, 7.858, 3.309], [1.647, 9.909, 7.766], [3.678, 1.768, 7.303], [6.393, 6.723, 6.153], [1.66, 5.525, 2.511], [3.821, 4.916, 5.287], [3.216, 2.519, 2.447], [7.034, 5.17, 1.675], [3.897, 0.027, 0.404], [6.715, 1.506, 1.297], [1.029, 7.473, 5.143], [1.166, 1.634, 9.915], [8.572, 0.256, 3.856], [6.185, 2.838, 4.38], [6.81, 8.527, 1.676], [1.711, 8.161, 0.22], [9.387, 9.928, 10.326], [5.469, 4.763, 8.648], [5.997, 10.359, 5.711], [6.915, 1.477, 8.64], [1.106, 4.073, 7.252], [0.957, 10.262, 2.816], [8.477, 4.364, 6.149]], "Lu": [[9.134, 3.958, 9.509], [3.093, 6.957, 7.858]], "Mg": [[4.614, 7.207, 0.365], [3.055, 10.081, 5.191], [8.841, 7.535, 3.892], [7.586, 6.872, 9.35], [10.363, 6.793, 8.322], [9.764, 6.499, 1.044], [9.611, 1.629, 7.075], [5.404, 9.151, 8.74], [1.231, 2.15, 4.882]], "O": [[2.703, 1.796, 0.61], [6.355, 3.403, 2.318], [4.318, 10.352, 7.022], [9.252, 6.026, 9.843], [8.395, 1.694, 2.353], [7.235, 8.53, 5.994], [2.173, 9.844, 1.239], [8.27, 0.419, 5.826], [1.796, 5.86, 6.159], [10.406, 8.517, 0.886], [8.137, 6.921, 2.004], [10.087, 7.818, 6.382], [8.971, 4.389, 1.548], [10.556, 0.945, 1.013], [8.109, 6.091, 5.133], [10.089, 9.293, 3.833], [1.186, 3.536, 3.083], [3.958, 5.709, 9.77], [3.069, 4.357, 1.488], [4.719, 9.397, 4.501], [8.102, 3.148, 4.632], [5.587, 6.703, 2.173], [4.824, 6.795, 4.957], [10.513, 10.397, 6.964], [7.561, 2.451, 10.346], [1.355, 8.022, 8.798], [4.093, 5.139, 7.261], [2.957, 7.243, 1.604], [2.342, 8.524, 6.414], [2.656, 3.275, 6.046], [7.766, 10.222, 0.949], [8.891, 8.453, 8.924], [2.836, 0.636, 8.941], [10.418, 3.126, 5.931], [9.855, 5.032, 7.49], [5.362, 1.775, 6.017], [2.827, 6.176, 3.923], [5.246, 2.795, 8.517], [6.541, 0.862, 3.902], [6.615, 5.173, 10.358], [2.393, 0.989, 3.557], [3.66, 8.755, 9.883], [2.115, 0.833, 6.315], [5.275, 7.429, 7.772], [7.155, 5.555, 7.745], [0.629, 10.302, 9.539], [1.435, 5.533, 8.695], [6.374, 8.028, 10.321], [8.007, 2.917, 7.639], [5.663, 0.503, 10.09], [10.449, 1.254, 3.657], [0.037, 2.6, 8.5], [2.468, 3.152, 8.751], [4.874, 9.181, 1.756], [1.064, 6.088, 0.641], [8.778, 0.522, 8.782], [0.144, 6.54, 3.47], [4.756, 1.322, 1.854], [7.58, 9.1, 3.449], [2.135, 8.824, 3.84], [0.494, 3.423, 0.282], [5.946, 4.53, 5.562], [4.202, 3.475, 3.903], [6.742, 10.242, 7.725]]}}, "structure_relaxed_by_dft": {"cubic_cell_side_angstrom": 10.562, "positions_angstrom": {"Hf": [[2.26, 4.524, 10.18], [8.74, 9.347, 7.096], [10.06, 2.733, 2.067], [4.052, 7.847, 3.307], [1.66, 9.874, 7.729], [3.679, 1.786, 7.286], [6.38, 6.666, 6.143], [1.663, 5.53, 2.485], [3.812, 4.911, 5.258], [3.195, 2.516, 2.438], [7.006, 5.167, 1.707], [3.872, 0.048, 0.375], [6.683, 1.511, 1.262], [1.046, 7.429, 5.114], [1.141, 1.611, 9.872], [8.53, 0.297, 3.841], [6.168, 2.828, 4.378], [6.777, 8.514, 1.704], [1.695, 8.145, 0.199], [9.349, 9.898, 10.294], [5.457, 4.755, 8.659], [5.978, 10.304, 5.688], [6.882, 1.464, 8.564], [1.118, 4.05, 7.227], [0.925, 10.231, 2.781], [8.493, 4.328, 6.106]], "Lu": [[9.085, 3.945, 9.465], [3.102, 6.935, 7.841]], "Mg": [[4.589, 7.192, 0.386], [3.018, 10.083, 5.144], [8.805, 7.535, 3.903], [7.564, 6.849, 9.328], [10.329, 6.762, 8.31], [9.732, 6.477, 1.08], [9.578, 1.607, 7.041], [5.437, 9.093, 8.774], [1.236, 2.141, 4.859]], "O": [[2.672, 1.84, 0.594], [6.323, 3.385, 2.305], [4.288, 10.341, 6.979], [9.226, 6.014, 9.836], [8.359, 1.698, 2.313], [7.218, 8.475, 5.976], [2.165, 9.838, 1.212], [8.238, 0.412, 5.819], [1.806, 5.825, 6.148], [10.373, 8.502, 0.909], [8.101, 6.925, 2.022], [10.058, 7.781, 6.343], [8.942, 4.401, 1.593], [10.505, 0.933, 0.998], [8.097, 6.057, 5.107], [10.014, 9.29, 3.793], [1.2, 3.522, 3.063], [3.94, 5.687, 9.761], [3.071, 4.361, 1.496], [4.682, 9.382, 4.478], [8.104, 3.098, 4.582], [5.559, 6.682, 2.201], [4.807, 6.79, 4.955], [10.488, 10.36, 6.94], [7.527, 2.45, 10.276], [1.343, 7.978, 8.75], [4.116, 5.105, 7.229], [2.922, 7.228, 1.61], [2.349, 8.496, 6.371], [2.666, 3.26, 6.015], [7.739, 10.191, 0.961], [8.866, 8.418, 8.897], [2.838, 0.63, 8.926], [10.39, 3.122, 5.892], [9.835, 5.018, 7.466], [5.419, 1.784, 6.065], [2.789, 6.193, 3.934], [5.219, 2.791, 8.53], [6.495, 0.864, 3.891], [6.61, 5.164, 10.353], [2.383, 0.983, 3.549], [3.641, 8.705, 9.832], [2.095, 0.853, 6.305], [5.305, 7.371, 7.796], [7.153, 5.489, 7.727], [0.641, 10.228, 9.512], [1.434, 5.494, 8.673], [6.364, 8.002, 10.314], [7.99, 2.89, 7.573], [5.655, 0.476, 10.033], [10.413, 1.267, 3.637], [0.042, 2.576, 8.451], [2.464, 3.125, 8.701], [4.834, 9.138, 1.734], [1.059, 6.066, 0.621], [8.751, 0.525, 8.757], [0.133, 6.531, 3.44], [4.724, 1.312, 1.821], [7.513, 9.098, 3.483], [2.096, 8.806, 3.812], [0.462, 3.412, 0.269], [5.943, 4.538, 5.509], [4.193, 3.454, 3.897], [6.726, 10.168, 7.704]]}}, "run_times": ["melt and quench on the learned potential PET-MAD-S 1.6 (with VASP's single points, to correct its pressure), 6 runs (101 atoms): 6,065 to 9,370 s each on 4 vCPUs (AMD EPYC).", "r²SCAN+rVV10 relaxation in VASP, 6 runs (101 atoms): 313 to 3,295 s each on 16 vCPUs (AMD EPYC, Intel Xeon).", "r²SCAN response to a field in VASP, 4 runs (101 atoms): 1,412 to 2,659 s each on 16 vCPUs (AMD EPYC, Intel Xeon).", "r²SCAN+rVV10 force constants in VASP, 4 runs (101 atoms): 380 to 1,006 s each on 16 vCPUs (AMD EPYC, Intel Xeon).", "r²SCAN+rVV10 elastic constants in VASP, 6 runs (101 atoms): 518 to 1,839 s each on 16 vCPUs (AMD EPYC, Intel Xeon).", "HSE06 levels in VASP, 4 runs (101 atoms): 222 to 420 s each on 16 vCPUs (AMD EPYC, Intel Xeon).", "r²SCAN optical spectrum in VASP, 4 runs (101 atoms): 667 to 974 s each on 16 vCPUs (AMD EPYC, Intel Xeon)."]}